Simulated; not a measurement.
{"formula": "BaCoRuO5", "space_group": "P-1", "property": "magnetic ordering temperature, exchange couplings and magnons", "method": {"name": "r²SCAN linear response, with a classical Monte Carlo", "program": "The DFT code and UppASD 6.0.2"}, "notes": ["The spins are turned slightly, with all the electrons free to relax, and the energy is mapped on E = −Σ J e·e over pairs of unit vectors, so a positive J favours parallel spins.", "In a ferrimagnet the Curie–Weiss temperature describes only the susceptibility far above the transition, and says little about the transition itself.", "The response leaves out the U with which the crystal was relaxed.", "The Curie–Weiss temperature is much rougher than an ordering temperature, and can have the wrong sign where couplings compete.", "A coupling's neighbours are the number of such pairs that an atom of its first site has, on average.", "An element's sites are numbered as they come in the structure.", "The remaining notes are on the crystal's structure and ground state.", "r²SCAN+U can choose the wrong magnetic order, or give one to a crystal that really has none."], "caution": "The crystal's structure or ground state is in some doubt; see the notes after the results.", "values": {"curie_temperature_K": 435, "mean_field_temperature_K": 875, "curie_weiss_temperature_K": -916, "model_keeps_the_order": true, "magnon_bandwidth_meV": 217, "spin_wave_stiffness_meV_Å2": 1030, "exchange_stiffness_pJ_per_m": 4.0, "mean_spins_with_what_they_induce_μB": {"Co": 3.48, "Ru2": 2.41, "Ru1": 2.55}, "chief_couplings": [{"pair": "Co–Ru2", "distance_Å": 3.41, "neighbours": 1, "spins": "opposed", "J_meV": -78.5}, {"pair": "Co–Ru2", "distance_Å": 3.49, "neighbours": 1, "spins": "opposed", "J_meV": -59.5}, {"pair": "Co–Ru1", "distance_Å": 3.5, "neighbours": 1, "spins": "opposed", "J_meV": -63.2}, {"pair": "Co–Ru1", "distance_Å": 3.73, "neighbours": 1, "spins": "opposed", "J_meV": -37.3}, {"pair": "Co–Co", "distance_Å": 3.64, "neighbours": 1, "spins": "parallel", "J_meV": 0.19}, {"pair": "Co–Co", "distance_Å": 6.82, "neighbours": 1, "spins": "parallel", "J_meV": 6.3}, {"pair": "Ru2–Ru1", "distance_Å": 3.66, "neighbours": 2, "spins": "parallel", "J_meV": -22.7}, {"pair": "Ru2–Ru2", "distance_Å": 5.87, "neighbours": 2, "spins": "parallel", "J_meV": 7.0}]}, "structure": {"cell": {"a": 5.579, "b": 5.865, "c": 7.328, "alpha": 108.47, "beta": 97.26, "gamma": 109.05}, "sites": [["Ba", "2i", 0.3595, 0.693, 0.1911], ["Co", "2i", 0.3062, 0.6635, 0.6937], ["Ru", "1a", 0, 0, 0], ["Ru", "1b", 0, 0, 0.5], ["O", "2i", 0.0324, 0.1399, 0.7898], ["O", "2i", 0.0797, 0.7078, 0.8556], ["O", "2i", 0.2606, 0.8589, 0.5465], ["O", "2i", 0.2667, 0.3303, 0.5436], ["O", "2i", 0.3778, 0.2085, 0.115]], "relaxed_in": "r²SCAN+U (U = 2.3 eV on Co)", "starting_structure": "a calculated one from the Alexandria database"}, "ground_state": {"method": "r²SCAN+U", "program": "dft", "energy_above_hull_meV_per_atom": 61, "magnetic_order": "ferrimagnetic"}, "notes_on_the_results": {"notes": ["In this calculation it is an insulator, with a gap of 0.44 eV. That is judged on a k-mesh, between whose points so narrow a gap may close. The moment on O1 (0.22 μB) counts as induced, and not as a spin. Induced moments are by Hirshfeld's partitioning.", "All of one atom's couplings add up to: Co +242, Ru2 +240, Ru1 +144 meV. In such a sum each counts as positive where it favours this order. The model fades them out between 7 and 14 Å, and each sum is of the faded ones, though the chief couplings are given whole. In the model, parallel spins lie 238 meV per spin above this order, with the structure held.", "In the model this order is stable against every small turn, so no spiral, canting or other order lies lower.", "The magnons are from linear spin-wave theory without anisotropy. Their stiffness is the geometric mean of three principal values that run from 340 to 3200 meV Å².", "The response is on a k-mesh of 72 points, with a smearing of 0.05 eV.", "Moments on 4d and 5d elements, here Ru, often shrink when they're turned far, which this model leaves out.", "With the same couplings, quantum spins that all had one S would have mean-field and Curie–Weiss temperatures (S + 1)/S times as large as these classical ones. But the model's moments differ in size, and if the real spins do too, no such factor holds.", "The remaining notes are on the crystal's structure and ground state.", "The crystal's relaxation began in space group C2/c with 16 atoms in the primitive cell, and didn't keep that symmetry.", "The crystal has moments on Ru, which has no U, and in our tests on such compounds the gap in r²SCAN+U was typically a third of HSE06's.", "The ground state leaves out spin–orbit coupling, which is strong on Ru, and can change or remove the moments, and with them the order and any gap."]}, "run_times": {"this_property": ["r²SCAN single point (32 atoms, 48 k-points, spin-polarised, light settings): 52 s on 16 vCPUs (AMD EPYC).", "r²SCAN single point with exchange couplings (32 atoms, 72 k-points, spin-polarised): 14 min on 16 vCPUs (Intel Xeon).", "UppASD, classical Heisenberg Monte Carlo temperature scan with the model's ground state and spin waves (8 spins and 882 couplings per cell, supercells of some thousands of spins): 2.3 min on 2 vCPUs (AMD EPYC).", "Together these used 3.9 vCPU-hours."]}}